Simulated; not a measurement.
{"material": "amorphous SiO₂/largely crystalline HfO₂ with an oxide layer of 75% Ac and 25% Y", "family": "dipole layers between amorphous silica and largely crystalline hafnia", "design": {"dopant": "Y", "codopant": "Ac", "share": 75}, "added_cations_1e14_per_cm2": {"Ac": 5.44, "Y": 1.81}, "method": "Learned potentials made this structure. NEP89 quenched the two films, and PET-MAD relaxed them, and then, with every mass set to 25 u, melted the middle of the stack at 5000 K, held it at 3200 K for 4.5 ps, cooled it to 1400 K in 9 ps and then to 100 K, and relaxed it. r²SCAN at 500 eV (PAW, Γ point, dipole correction) then relaxed it for up to 12 steps, towards 0.12 eV/Å. Atoms tagged 0 stayed where the potentials put them, and those tagged 2 moved as one body. The undoped stacks' and crystalline oxides' values were calculated beforehand in the DFT code, with the same PAW files. A threshold shift is the vacuum step of a blank, which is the same stack with a layer of HfO₂, less this stack's.", "check_against_measurements": "This method missed its check: for six elements, differences between mean shifts were 0.32 V off, where 0.25 was allowed and predicting no change gives 0.44. That supports a large change's direction, and not its size. The other quantities are unchecked. No measured shift was compared for Ac. Measured with Y alone, in other stacks: −0.14 V for 0.1 nm of its oxide, and −0.22 V for 0.7 nm (Zheng et al., IEEE Transactions on Electron Devices, 2022).", "limits": "There is no silicon channel, gate metal or fixed charge, and the layer was put at the interface by hand. The potentials have no explicit long-range electrostatics. PET-MAD's energies favour large dipoles more than r²SCAN's do, so it probably exaggerates differences between layers. The slab's free faces can set its gap. The melt's height is fixed by an assumed volume for each oxide, which the added thickness mostly repeats.", "note": "This is one small glass. Its step scatters from glass to glass by 0.6 to 1.2 V, depending on the layer, so only the mean of many is a prediction. A state's shares are as the DFT code divides it among the atoms, and another division would give other shares.", "zero_of_the_shifts": "The blank only adds HfO₂ to HfO₂, which should shift nothing, yet its vacuum step lies 0.26 ± 0.05 V from that of the stack with no layer, for an unknown cause. So the zero of these shifts is unsure by about that much, and those from the blank were mostly more negative than the measured ones.", "threshold_shift_of_all_cells_V": {"mean": -0.555, "standard_error": 0.07, "cells": 128, "mean_from_the_stack_with_no_layer": -0.291}, "r2SCAN": {"vacuum_step_hafnia_less_silica_eV": -0.095, "slab_gap_eV": 3.846, "highest_filled_state_shares": {"O": 0.95, "Si": 0.0, "Hf": 0.05, "Y": 0.0, "Ac": 0.0}, "lowest_empty_state_shares": {"O": 0.65, "Si": 0.18, "Hf": 0.08, "Y": 0.01, "Ac": 0.08}, "threshold_shift_V": -1.32, "largest_force_left_eV_per_angstrom": 0.116, "dopants": {"Ac": {"effective_coordination_number": 5.57, "oxygen_bond_angstrom": 2.534, "share_of_its_oxygens_on_Si": 0.38, "share_of_its_oxygens_on_Hf": 0.79}, "Y": {"effective_coordination_number": 5.26, "oxygen_bond_angstrom": 2.259, "share_of_its_oxygens_on_Si": 0.33, "share_of_its_oxygens_on_Hf": 0.67}}, "Si_O_Si_bridges": 41, "oxygens_on_one_Si": 14, "O_O_bonds": 0}, "structure_from_the_learned_potentials": {"cell_angstrom": [10.5, 10.5, 30.0], "elements": "O O O O O Si Si O Si Si Si O Si Si O O O Si O Si Si O O Si Si Si O O O O O Si O O O O O O O O Si O O O Si O O O O O O O O Si O O O Si Si O Si Si Si O Si O Si O O O O O Hf O O O Hf O Hf O O O O O O O Hf O O O Hf Hf O O O O Hf O O O O O O Hf Hf O Hf O Hf O O Hf O O Hf Hf O O Hf O Hf O Hf O Hf O Hf O O Hf O Hf O O Hf O O O O O O O Hf Hf Y O O Ac O Ac O Ac Ac O O O O Ac Ac O Y O O O", "tags": "10101100000011110010110100110001001100111010000101011100101101001011011021122222121211221221222121211111111222211122211221121112221212122121121111111111111111111111", "positions_angstrom": [[8.697, 7.853, 10.97], [6.463, 9.793, 5.385], [8.624, 5.725, 12.46], [7.145, 3.904, 5.766], [3.582, 4.513, 12.643], [9.408, 0.703, 9.166], [5.062, 9.721, 6.223], [4.737, 3.018, 6.309], [2.286, 0.317, 6.303], [1.471, 7.931, 7.572], [6.609, 5.971, 8.658], [3.157, 4.156, 8.039], [1.574, 5.377, 15.758], [9.281, 4.27, 12.028], [1.283, 8.055, 9.134], [1.929, 5.766, 14.18], [5.326, 6.929, 8.284], [5.747, 4.28, 6.501], [1.789, 3.759, 15.638], [3.699, 2.698, 7.499], [9.967, 8.834, 11.17], [3.557, 2.16, 13.389], [3.79, 0.089, 5.667], [4.588, 3.257, 12.753], [8.681, 3.822, 6.334], [6.807, 9.943, 8.653], [10.034, 9.941, 9.987], [3.492, 8.123, 10.618], [4.597, 8.189, 6.114], [6.177, 4.528, 8.052], [0.676, 4.201, 8.678], [3.97, 1.998, 10.234], [8.748, 3.639, 7.954], [8.982, 10.395, 5.446], [2.562, 6.09, 16.761], [6.848, 6.086, 10.284], [1.889, 9.407, 7.015], [8.011, 6.479, 7.938], [9.885, 2.088, 9.848], [7.772, 0.612, 9.24], [2.17, 4.316, 9.332], [4.516, 2.015, 8.718], [1.046, 1.718, 14.102], [9.978, 0.842, 7.662], [9.97, 1.032, 6.046], [5.452, 10.163, 7.762], [8.366, 7.775, 5.623], [2.626, 3.011, 10.281], [2.732, 6.909, 7.32], [0.883, 7.835, 11.456], [0.962, 0.732, 5.439], [4.991, 2.408, 16.054], [3.73, 0.403, 10.554], [2.053, 7.382, 10.348], [9.45, 2.54, 5.687], [2.49, 1.681, 7.176], [6.584, 7.277, 12.698], [7.912, 9.303, 5.964], [4.53, 9.474, 10.846], [5.96, 9.372, 10.014], [9.066, 6.73, 6.678], [7.634, 6.743, 11.6], [4.341, 6.862, 6.974], [4.889, 5.607, 6.069], [6.19, 3.221, 15.317], [9.337, 5.275, 5.996], [9.76, 3.587, 9.204], [4.658, 9.394, 12.443], [0.046, 7.358, 7.008], [2.289, 5.767, 10.15], [9.253, 4.499, 10.407], [7.828, 9.237, 7.598], [9.628, 9.407, 23.075], [9.554, 5.835, 21.03], [9.576, 1.448, 16.29], [0.241, 0.658, 22.795], [6.96, 7.657, 24.166], [5.808, 2.407, 24.605], [4.369, 2.406, 23.085], [3.0, 9.399, 24.547], [7.006, 7.064, 19.742], [0.556, 5.908, 24.611], [4.974, 7.507, 15.576], [5.809, 5.911, 24.605], [6.774, 4.32, 16.386], [9.794, 6.255, 18.735], [6.96, 4.158, 24.171], [2.999, 5.902, 24.559], [1.864, 1.608, 19.642], [0.242, 4.156, 22.798], [9.626, 2.408, 23.078], [8.773, 7.549, 20.237], [2.963, 0.656, 22.6], [5.489, 4.156, 22.789], [3.0, 2.398, 24.564], [1.876, 9.586, 20.285], [9.627, 5.908, 23.074], [1.557, 4.494, 19.708], [0.557, 2.405, 24.615], [8.534, 2.975, 12.532], [4.227, 2.402, 21.025], [4.943, 4.142, 19.22], [4.7, 0.876, 18.87], [8.601, 10.379, 17.349], [8.385, 3.069, 17.106], [8.595, 9.518, 15.451], [6.696, 8.609, 15.491], [5.49, 7.654, 22.78], [4.371, 5.904, 23.084], [2.966, 7.644, 22.599], [8.247, 2.411, 24.543], [3.145, 7.955, 20.429], [10.493, 5.8, 15.858], [3.9, 6.046, 20.91], [1.708, 7.653, 24.184], [1.707, 4.152, 24.191], [8.216, 4.157, 22.586], [9.593, 9.401, 20.942], [9.588, 7.235, 17.091], [8.216, 0.662, 22.586], [6.957, 0.658, 24.168], [5.611, 10.292, 14.97], [0.19, 0.539, 20.381], [8.248, 9.408, 24.536], [10.062, 4.333, 19.707], [3.335, 0.044, 16.421], [3.421, 0.61, 20.374], [2.964, 4.145, 22.607], [0.558, 9.405, 24.612], [4.373, 9.404, 23.077], [8.942, 8.676, 18.387], [1.709, 0.654, 24.186], [7.38, 1.499, 17.945], [0.244, 7.658, 22.79], [3.33, 4.211, 20.426], [5.809, 9.407, 24.598], [8.248, 5.911, 24.538], [9.779, 2.406, 20.781], [8.218, 7.655, 22.583], [4.391, 9.36, 20.952], [10.232, 3.513, 17.803], [5.487, 0.658, 22.783], [1.846, 3.491, 13.596], [5.215, 0.63, 16.946], [3.645, 0.032, 14.062], [9.89, 9.537, 12.61], [10.15, 0.496, 18.537], [0.323, 7.72, 14.04], [6.576, 9.57, 17.238], [1.315, 1.796, 17.098], [5.034, 2.634, 11.312], [9.211, 1.15, 13.819], [5.809, 6.104, 18.047], [7.734, 7.054, 16.358], [5.741, 3.701, 13.813], [0.626, 8.401, 16.393], [3.768, 7.807, 18.588], [4.253, 6.905, 13.322], [6.652, 2.624, 20.197], [2.568, 8.582, 14.266], [2.858, 8.25, 16.63], [0.336, 4.192, 12.541], [7.515, 2.309, 15.235], [7.996, 4.008, 18.932]]}, "structure_after_r2SCAN": {"cell_angstrom": [10.5, 10.5, 30.0], "elements": "O O O O O Si Si O Si Si Si O Si Si O O O Si O Si Si O O Si Si Si O O O O O Si O O O O O O O O Si O O O Si O O O O O O O O Si O O O Si Si O Si Si Si O Si O Si O O O O O Hf O O O Hf O Hf O O O O O O O Hf O O O Hf Hf O O O O Hf O O O O O O Hf Hf O Hf O Hf O O Hf O O Hf Hf O O Hf O Hf O Hf O Hf O Hf O O Hf O Hf O O Hf O O O O O O O Hf Hf Y O O Ac O Ac O Ac Ac O O O O Ac Ac O Y O O O", "tags": "10101100000011110010110100110001001100111010000101011100101101001011011021122222121211221221222121211111111222211122211221121112221212122121121111111111111111111111", "positions_angstrom": [[8.688, 7.854, 10.834], [6.463, 9.793, 5.385], [8.689, 5.788, 12.423], [7.145, 3.904, 5.766], [3.637, 4.527, 12.572], [9.414, 0.708, 9.168], [5.062, 9.721, 6.223], [4.737, 3.018, 6.309], [2.286, 0.317, 6.303], [1.471, 7.931, 7.572], [6.609, 5.971, 8.658], [3.157, 4.156, 8.039], [1.598, 5.383, 15.678], [9.302, 4.306, 12.011], [1.312, 8.078, 9.124], [1.958, 5.79, 14.108], [5.326, 6.929, 8.284], [5.747, 4.28, 6.501], [1.805, 3.765, 15.544], [3.699, 2.698, 7.499], [9.957, 8.816, 11.118], [3.625, 2.172, 13.343], [3.79, 0.089, 5.667], [4.64, 3.276, 12.717], [8.681, 3.822, 6.334], [6.807, 9.943, 8.653], [10.054, 9.933, 9.937], [3.494, 8.13, 10.6], [4.597, 8.189, 6.114], [6.177, 4.528, 8.052], [0.676, 4.201, 8.678], [3.978, 2.001, 10.238], [8.748, 3.639, 7.954], [8.982, 10.395, 5.446], [2.603, 6.067, 16.689], [6.847, 6.073, 10.274], [1.889, 9.407, 7.015], [8.011, 6.479, 7.938], [9.892, 2.096, 9.837], [7.775, 0.617, 9.225], [2.17, 4.312, 9.337], [4.516, 2.015, 8.718], [1.142, 1.708, 13.993], [9.978, 0.842, 7.662], [9.97, 1.032, 6.046], [5.452, 10.163, 7.762], [8.366, 7.775, 5.623], [2.626, 3.004, 10.272], [2.732, 6.909, 7.32], [0.862, 7.827, 11.418], [0.962, 0.732, 5.439], [5.041, 2.397, 16.007], [3.731, 0.405, 10.532], [2.057, 7.385, 10.346], [9.45, 2.54, 5.687], [2.49, 1.681, 7.176], [6.641, 7.336, 12.663], [7.912, 9.303, 5.964], [4.53, 9.48, 10.847], [5.962, 9.376, 10.002], [9.066, 6.73, 6.678], [7.663, 6.767, 11.565], [4.341, 6.862, 6.974], [4.889, 5.607, 6.069], [6.241, 3.219, 15.282], [9.337, 5.275, 5.996], [9.758, 3.598, 9.208], [4.668, 9.416, 12.431], [0.046, 7.358, 7.008], [2.292, 5.774, 10.117], [9.242, 4.528, 10.38], [7.828, 9.237, 7.598], [9.717, 9.401, 23.019], [9.665, 5.834, 20.982], [9.638, 1.438, 16.233], [0.33, 0.651, 22.74], [7.048, 7.65, 24.11], [5.897, 2.401, 24.55], [4.457, 2.399, 23.03], [3.089, 9.392, 24.492], [7.086, 7.062, 19.729], [0.645, 5.901, 24.555], [5.034, 7.514, 15.574], [5.897, 5.904, 24.55], [6.831, 4.319, 16.336], [9.844, 6.221, 18.69], [7.049, 4.152, 24.115], [3.088, 5.896, 24.503], [1.962, 1.564, 19.568], [0.33, 4.149, 22.743], [9.714, 2.401, 23.022], [8.844, 7.542, 20.186], [3.052, 0.649, 22.544], [5.577, 4.149, 22.734], [3.088, 2.391, 24.508], [1.956, 9.563, 20.253], [9.716, 5.901, 23.018], [1.61, 4.423, 19.678], [0.645, 2.398, 24.559], [8.5, 3.047, 12.514], [4.293, 2.38, 20.979], [4.963, 4.091, 19.135], [4.83, 0.847, 18.849], [8.689, 10.364, 17.274], [8.446, 3.069, 17.058], [8.665, 9.493, 15.36], [6.767, 8.603, 15.432], [5.578, 7.647, 22.724], [4.46, 5.897, 23.029], [3.055, 7.637, 22.544], [8.336, 2.405, 24.487], [3.222, 7.944, 20.389], [10.516, 5.81, 15.782], [3.979, 6.03, 20.849], [1.797, 7.646, 24.129], [1.795, 4.146, 24.135], [8.305, 4.151, 22.53], [9.675, 9.399, 20.89], [9.622, 7.208, 17.072], [8.305, 0.655, 22.53], [7.046, 0.652, 24.113], [5.645, 10.279, 14.937], [0.285, 0.515, 20.321], [8.336, 9.402, 24.48], [10.107, 4.31, 19.662], [3.408, 0.037, 16.424], [3.513, 0.592, 20.321], [3.052, 4.139, 22.551], [0.646, 9.399, 24.557], [4.462, 9.397, 23.021], [9.009, 8.67, 18.345], [1.797, 0.647, 24.131], [7.455, 1.471, 17.883], [0.333, 7.652, 22.735], [3.402, 4.194, 20.365], [5.897, 9.401, 24.543], [8.337, 5.905, 24.482], [9.876, 2.387, 20.736], [8.307, 7.649, 22.528], [4.478, 9.34, 20.903], [10.289, 3.529, 17.741], [5.575, 0.651, 22.728], [1.893, 3.493, 13.521], [5.308, 0.618, 16.909], [3.661, 0.057, 14.08], [9.837, 9.524, 12.541], [10.219, 0.482, 18.491], [0.344, 7.796, 14.051], [6.67, 9.567, 17.174], [1.395, 1.815, 17.071], [5.076, 2.641, 11.268], [9.257, 1.178, 13.773], [5.818, 6.119, 18.011], [7.766, 7.057, 16.331], [5.778, 3.73, 13.787], [0.68, 8.386, 16.417], [3.826, 7.803, 18.546], [4.273, 6.918, 13.33], [6.708, 2.518, 20.124], [2.615, 8.609, 14.262], [2.912, 8.235, 16.601], [0.367, 4.17, 12.454], [7.548, 2.285, 15.188], [8.059, 3.96, 18.89]]}, "run_times": ["melt and quench of 2 cells with the learned potential PET-MAD, 64 runs (164 atoms): 2,298 to 8,428 s each on 4 vCPUs (AMD EPYC, Intel Xeon).", "r²SCAN relaxation, 128 runs (164 atoms): 363 to 3,059 s each on 16 vCPUs (AMD EPYC, Intel Xeon).", "HSE06 single point, 4 runs (164 atoms): 1,008 to 1,417 s each on 16 vCPUs (AMD EPYC, Intel Xeon)."]}